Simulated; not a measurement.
{"formula": "Rb2AgIrCl6", "space_group": "Fm-3m", "property": "orbital make-up of the electronic states", "method": {"name": "r²SCAN+rVV10, with Löwdin's projections of the states", "program": "our DFT code", "known_error": "In our tests on 61 crystals, our DFT code and VASP agreed within 0.05 eV on a centre and 1 point on a share nine times in ten, but another choice of orbitals often changes a share by 10 to 60% of itself, and typically moves a centre by 0.1 eV, or by 0.3 for an early metal's d and 0.7 for a metal's p."}, "notes": ["Our DFT code projects the states on free atoms' orbitals, made orthogonal by Löwdin's method, and our own script averages over energy, so counts and shares are approximate.", "A shell's centre is the mean energy of the middle 80% of its filled states, over all its element's atoms, and its marks are the means around their 10% and 90% points. Its count includes its share of the bonds, so a formally empty shell has one too.", "Energies are from the valence-band top, and states are counted down to −12 eV, or −17 for Rb 4p and Cl 3p. A shell may have gaps between its marks, so its centre is a mean and needn't be a level. Weight in a distant band can pull a mark far out, and the centre too.", "The shares of the highest filled and the lowest empty state are means over any states that are degenerate with them. Those within 0.3 eV can differ, since a flatter band nearby can outweigh that state.", "The rest of the states lies in shells that aren't named, such as most elements' outer s, or in no orbital, as between the atoms. At the lowest empty state it is so large that the named shells are a poor description. Most metals' empty p shells aren't projected on, so their neighbours' counts and shares take in part of that weight.", "These states are calculated without spin–orbit coupling, which would split Ir 5d and Rb 4p.", "The remaining notes are on the crystal's structure and ground state.", "r²SCAN+rVV10 puts Cu's and Ag's filled d levels too high, so such a compound's gap is typically 1 to 2 eV too narrow, and can close.", "With spin–orbit coupling a gap in r²SCAN+rVV10 is usually too narrow, so it needn't be nearer the real one than the gap without."], "structure": {"cell": {"a": 9.998}, "sites": [["Rb", "8c", 0.25, 0.25, 0.25], ["Ag", "4a", 0, 0, 0], ["Ir", "4b", 0.5, 0.5, 0.5], ["Cl", "24e", 0.2639, 0, 0]], "relaxed_in": "r²SCAN+rVV10", "starting_structure": "a calculated one from the Alexandria database"}, "values": {"filled_shells": {"Rb 4p": {"electrons_per_atom": 6.0, "centre_eV": -9.9, "lower_mark_eV": -9.9, "upper_mark_eV": -9.9}, "Ag 4d": {"electrons_per_atom": 9.8, "centre_eV": -2.89, "lower_mark_eV": -4.7, "upper_mark_eV": -1.5}, "Ir 5d": {"electrons_per_atom": 7.4, "centre_eV": -2.04, "lower_mark_eV": -5.3, "upper_mark_eV": -0.1}, "Cl 3p": {"electrons_per_atom": 5.5, "centre_eV": -3.08, "lower_mark_eV": -5.3, "upper_mark_eV": -1.3}}, "shares_within_0.3_eV_of_the_valence_band_top_percent": {"Ir 5d": 65, "Cl 3p": 33, "Ag 4d": 1, "the rest": 2}, "shares_within_0.3_eV_of_the_conduction_band_bottom_percent": {"Ir 5d": 49, "Cl 3p": 14, "Ag 4d": 1, "the rest": 37}, "shares_of_the_highest_filled_state_percent": {"Ir 5d": 63, "Cl 3p": 36, "the rest": 1}, "shares_of_the_lowest_empty_state_percent": {"Ir 5d": 49, "Cl 3p": 10, "the rest": 40}}, "ground_state": {"method": "r²SCAN+rVV10", "program": "our DFT code", "energy_above_hull_meV_per_atom": 0, "magnetic_order": "none"}, "notes_on_the_results": {"notes": ["The highest energy at which Rb 4p holds most of the states is −9.83 eV, and the next band begins 3.25 eV above that."]}, "run_times": {"this_property": ["Our DFT code, r²SCAN+rVV10 single point with density of states (10 atoms, 5×5×5 k-mesh, 10×10×10 k-mesh for the density of states): 8 s on 16 vCPUs (Intel Xeon)."]}}